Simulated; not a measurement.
{"formula": "Pt5Cu4Ga", "space_group": "P4/mmm", "property": "plasma frequency and Fermi velocity", "method": {"name": "r²SCAN", "program": "The DFT code and BoltzTraP2 26.3.1", "known_error": "In our tests on 28 metals, its plasma frequencies missed the measured ones by 13% in the median and were mostly too high, most of all in the magnets Fe and FeSn, at 1.7 and 2.6 times the measured."}, "notes": ["BoltzTraP2 interpolated the bands from 390 irreducible k-points. The sums over the Fermi surface are at 300 K, without spin–orbit coupling. The plasma frequency is Drude's, unscreened. All electrons are taken to have one mean free path λ, which isn't calculated. Correlations that make electrons heavier are left out."], "values": {"plasma_frequency_eV": 6.32, "rms_fermi_velocity_1e5_m_per_s": 6.76, "resistivity_times_mean_free_path_1e-16_ohm_m2": 9.16, "lowest_plasma_frequency_eV": 5.72, "highest_plasma_frequency_eV": 6.6, "resistivity_times_mean_free_path_along_best_axis_1e-16_ohm_m2": 7.96, "resistivity_times_mean_free_path_along_worst_axis_1e-16_ohm_m2": 13.1}, "structure": {"cell": {"a": 2.806, "c": 17.349}, "sites": [["Pt", "1a", 0, 0, 0], ["Pt", "2g", 0, 0, 0.1985], ["Pt", "2g", 0, 0, 0.4005], ["Cu", "2h", 0.5, 0.5, 0.0992], ["Cu", "2h", 0.5, 0.5, 0.2968], ["Ga", "1d", 0.5, 0.5, 0.5]], "relaxed_in": "r²SCAN", "starting_structure": "a calculated one from the Alexandria database"}, "ground_state": {"method": "r²SCAN", "program": "dft", "energy_above_hull_meV_per_atom": 50, "magnetic_order": "none"}, "notes_on_the_results": {"notes": ["The plasma frequency is 6.60 eV in the ab plane and 5.72 along c, with a root mean square of 6.32. On their own k-mesh, these sums have 0.46 states per eV and atom at the Fermi level.", "The resistivity times λ is 7.96 × 10⁻¹⁶ Ω m² in the ab plane and 13.1 along c, with a harmonic mean of 9.16."]}, "run_times": {"this_property": ["r²SCAN single point with band energies (10 atoms, 392 k-points, bands at 77 k-points): 22 s on 4 vCPUs (Intel Xeon).", "r²SCAN single point with band energies, 4 runs (10 atoms, 392 k-points): from 8 s (bands at 180 k-points) to 15 s (bands at 320 k-points) on 16 vCPUs (AMD EPYC), summing to 48 s.", "BoltzTraP2, band interpolation and Boltzmann transport, 3 runs (10 atoms, 15 bands): from 15 s (390 irreducible k-points) to 19 s (180 irreducible k-points) on 4 vCPUs (Intel Xeon), summing to 52 s.", "Together these used 18 vCPU-minutes."]}}